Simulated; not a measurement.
{"formula": "Na6FeBr6Cl2", "space_group": "Fm-3m", "property": "magnetic ground state among collinear orders", "method": {"name": "r²SCAN+U+rVV10 (U = 2.5 eV on Fe)", "program": "dft", "known_error": "On oxides and halides with a U in our tests, it told rightly whether a magnet has a net moment or is an antiferromagnet in 158 of 184, missed measured ordered moments by 0.3 μB on average, and gave an order to 10 of 11 that really have none. Its competing phases and elements may have used any of our builds. Put on one zero, their energies agreed within 0.13 meV per atom in nine of ten, but about one magnetic run in fifty ended in another state."}, "notes": ["The moments are spins alone, and a site's is that within a sphere whose radius is about 0.4 of its atom's shortest bond.", "In our tests on five chlorides and bromides, the gap in r²SCAN with a U was up to 1.5 eV too narrow."], "caution": "Some of these results are doubtful; see the notes after them.", "values": {"magnetic_order": "antiferromagnetic", "kind_of_order_is_decided_in_this_method": true, "net_moment_μB_per_formula_unit": 0.0, "site_moments_μB": {"Fe": [3.67, -3.67]}, "list_of_orders": [{"order": "the ground state's order (spins opposed in 2/3 of the Fe–Fe pairs at 8.14 Å)", "energy_meV_per_magnetic_atom": -0.9}, {"order": "spins opposed in half of the Fe–Fe pairs at 8.14 Å", "energy_meV_per_magnetic_atom": -0.6}, {"order": "parallel spins", "energy_meV_per_magnetic_atom": 0}, {"order": "no moments", "energy_meV_per_magnetic_atom": 2246}]}, "structure": {"cell": {"a": 11.507}, "sites": [["Na", "24d", 0, 0.25, 0.25], ["Fe", "4a", 0, 0, 0], ["Br", "24e", 0.2325, 0, 0], ["Cl", "8c", 0.25, 0.25, 0.25]], "relaxed_in": "r²SCAN+U+rVV10 (U = 2.5 eV on Fe)", "starting_structure": "a calculated one, made by putting other elements into a structure from the Materials Project or the Crystallography Open Database and relaxing it with the learned potential PET-OMat"}, "ground_state": {"method": "r²SCAN+U+rVV10", "program": "dft", "energy_above_hull_meV_per_atom": 14}, "notes_on_the_results": {"notes": ["By their coarse meshes of k-points, the list's energies can be several meV off.", "Spins are opposed in all of the Fe–Fe pairs at 8.12 Å and in 3/5 at 8.14 Å. The spins form alternating (001) layers, 5.8 Å apart. In the usual cubic axes of the undistorted crystal, they are (100) layers. With its spins parallel, the net moment is 4.00 μB per formula unit, which counts the spin outside the spheres too. The spins lie 8.1 Å or more apart and hardly couple, so they would be paramagnetic at all but the lowest temperatures.", "This is the lowest state found from four collinear starts. The list's distances and energies, per Fe, are from rougher runs with fewer k-points, on the structure relaxed from parallel spins. With the full k-points, and relaxed only where that promised a gain, this state lies 0.9 meV per Fe below parallel spins. Relaxing this order promised next to no gain, so its structure is the one to which the parallel start relaxed.", "The electrons with a U may settle in several states, and this is the lowest that a search found in this cell. The orbitals with a U have less symmetry than the starting structure, and the atoms were free to follow. A run that starts from free atoms' orbitals, with high parallel spins, ends instead in a metal. That lies 80 meV per atom above the lowest state that a search of the orbitals finds, with both on a starting guess that a learned potential had relaxed and DFT hadn't."]}}